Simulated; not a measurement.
{"material": "amorphous SiO₂/largely crystalline HfO₂ with an oxide layer of 75% Pm and 25% Eu", "family": "dipole layers between amorphous silica and largely crystalline hafnia", "design": {"dopant": "Eu", "codopant": "Pm", "share": 75}, "added_cations_1e14_per_cm2": {"Eu": 1.81, "Pm": 5.44}, "method": "Learned potentials made this structure. NEP89 quenched the two films, and PET-MAD relaxed them, and then, with every mass set to 25 u, melted the middle of the stack at 5000 K, held it at 3200 K for 4.5 ps, cooled it to 1400 K in 9 ps and then to 100 K, and relaxed it. r²SCAN in VASP at 420 eV (PAW, Γ point, dipole correction) then relaxed it for up to 12 steps, towards 0.12 eV/Å. Atoms tagged 0 stayed where the potentials put them, and those tagged 2 moved as one body. A threshold shift is the vacuum step of a blank, which is the same stack with a layer of HfO₂, less this stack's. The learned potential is poor for open 4f shells, so it melted Y in place of Eu, and only the DFT relaxation tells the two apart. There Eu is trivalent, with its 4f electrons held in the core, so their levels are left out of the gap. The learned potential is poor for open 4f shells, so it melted La in place of Pm, and only the DFT relaxation tells the two apart. There Pm is trivalent, with its 4f electrons held in the core, so their levels are left out of the gap. Our DFT code has no PAW file of Eu, Gd or Yb with 4f in the core, so VASP calculated these cells. The undoped ones are our DFT code's.", "check_against_measurements": "This method missed its check: for six elements, differences between mean shifts were 0.32 V off, where 0.25 was allowed and predicting no change gives 0.44. That supports a large change's direction, and not its size. The other quantities are unchecked. No measured shift was compared for Eu. No measured shift was compared for Pm.", "limits": "There is no silicon channel, gate metal or fixed charge, and the layer was put at the interface by hand. The potentials have no explicit long-range electrostatics. PET-MAD's energies favour large dipoles more than r²SCAN's do, so it probably exaggerates differences between layers. The slab's free faces can set its gap. The melt's height is fixed by an assumed volume for each oxide, which the added thickness mostly repeats.", "note": "This is one small glass. Its step scatters from glass to glass by 0.6 to 1.2 V, depending on the layer, so only the mean of many is a prediction. A state's shares are of its weight inside VASP's PAW spheres, and another division would give other shares.", "caution": "Some of these results are doubtful; see the notes after them.", "zero_of_the_shifts": "The blank only adds HfO₂ to HfO₂, which should shift nothing, yet its vacuum step lies 0.26 ± 0.05 V from that of the stack with no layer, for an unknown cause. So the zero of these shifts is unsure by about that much, and those from the blank were mostly more negative than the measured ones.", "threshold_shift_of_all_cells_V": {"mean": -0.5, "standard_error": 0.063, "cells": 128, "mean_from_the_stack_with_no_layer": -0.236}, "r2SCAN": {"vacuum_step_hafnia_less_silica_eV": -1.153, "slab_gap_eV": 3.893, "highest_filled_state_shares": {"O": 0.83, "Si": 0.0, "Hf": 0.01, "Pm": 0.11, "Eu": 0.06}, "lowest_empty_state_shares": {"O": 0.14, "Si": 0.0, "Hf": 0.85, "Pm": 0.0, "Eu": 0.0}, "threshold_shift_V": -0.217, "largest_force_left_eV_per_angstrom": 0.273, "dopants": {"Eu": {"effective_coordination_number": 5.25, "oxygen_bond_angstrom": 2.325, "share_of_its_oxygens_on_Si": 0.45, "share_of_its_oxygens_on_Hf": 0.36}, "Pm": {"effective_coordination_number": 5.3, "oxygen_bond_angstrom": 2.362, "share_of_its_oxygens_on_Si": 0.43, "share_of_its_oxygens_on_Hf": 0.43}}, "Si_O_Si_bridges": 44, "oxygens_on_one_Si": 8, "O_O_bonds": 0}, "structure_from_the_learned_potentials": {"cell_angstrom": [10.5, 10.5, 29.0], "elements": "O O Si O O O O Si Si O O Si O O O Si O O Si Si Si O O Si O O O Si O O Si Si O O O O O Si Si O O O Si Si O O Si O O Si O O O O O O O O O Si O Si Si O O O O Si Si O O Si Hf O O O Hf Hf O O O Hf O Hf O Hf Hf O O Hf Hf O O O O Hf O O O O Hf Hf O Hf Hf O O O O O O O O O Hf Hf Hf Hf O O O O O Hf O O Hf O O O O Hf O O O Hf Hf O O O Hf O O O O O Pm Pm O Pm Pm O O O Pm O O Pm Eu O O Eu O O", "tags": "10001011101011000110110111110011001110110101000100010101111001010000100011221212111121222222212221121212211211221112122212211111111212221122122111111111111111111111", "positions_angstrom": [[7.819, 0.212, 10.86], [0.514, 7.755, 8.016], [7.578, 5.099, 6.055], [5.448, 2.96, 7.409], [0.308, 9.853, 10.548], [6.96, 9.418, 5.838], [6.222, 0.665, 12.983], [9.716, 2.79, 12.439], [2.592, 0.584, 9.383], [1.35, 4.02, 5.47], [1.122, 5.98, 11.898], [0.034, 3.964, 6.455], [1.26, 1.485, 9.313], [5.495, 7.963, 14.798], [3.249, 5.728, 5.701], [6.077, 6.374, 8.309], [7.47, 6.648, 5.481], [9.958, 6.125, 9.863], [10.414, 0.832, 9.978], [3.808, 7.034, 6.465], [5.314, 3.086, 10.878], [6.442, 2.226, 10.102], [5.039, 7.69, 5.636], [4.758, 0.542, 12.144], [1.31, 9.446, 13.019], [5.296, 10.44, 10.664], [4.432, 2.14, 11.843], [5.37, 5.859, 11.325], [6.71, 7.757, 7.742], [0.316, 5.029, 7.646], [6.564, 0.61, 9.832], [1.627, 9.463, 11.468], [4.504, 6.445, 7.839], [2.979, 3.756, 7.542], [0.12, 2.624, 13.764], [2.721, 0.144, 10.967], [9.647, 4.262, 11.811], [4.164, 3.02, 8.366], [10.008, 5.826, 11.483], [1.755, 5.603, 16.434], [4.05, 3.232, 5.218], [2.002, 6.053, 9.372], [5.555, 2.891, 5.803], [7.788, 0.586, 12.482], [9.461, 0.794, 8.649], [3.743, 1.508, 8.774], [9.966, 0.881, 7.119], [5.607, 5.265, 14.783], [0.534, 10.145, 6.807], [2.902, 4.169, 5.951], [2.411, 9.718, 8.546], [6.089, 6.277, 9.932], [6.595, 4.036, 5.291], [5.885, 4.331, 11.752], [0.008, 2.388, 6.843], [3.884, 10.433, 13.334], [5.73, 6.741, 12.625], [3.761, 5.891, 11.254], [2.329, 8.094, 10.987], [0.559, 6.25, 8.657], [9.084, 4.483, 5.889], [4.928, 6.626, 14.123], [1.488, 8.949, 7.46], [4.437, 3.813, 9.73], [8.576, 0.774, 6.309], [6.12, 1.372, 5.628], [6.996, 5.216, 7.59], [7.029, 0.372, 6.564], [2.318, 6.487, 10.903], [2.605, 8.134, 6.575], [6.599, 0.377, 8.188], [6.583, 7.89, 6.117], [1.807, 2.136, 18.372], [3.102, 9.166, 19.98], [6.605, 5.633, 23.774], [1.686, 0.385, 21.968], [4.467, 3.85, 19.662], [2.797, 9.132, 22.25], [8.341, 3.935, 18.048], [9.462, 3.883, 21.769], [0.359, 9.945, 15.616], [1.788, 5.753, 18.451], [3.197, 7.316, 18.121], [9.677, 3.886, 19.63], [4.162, 2.135, 23.738], [2.188, 9.216, 18.027], [0.21, 0.382, 23.355], [4.216, 0.386, 21.774], [9.411, 2.134, 23.729], [2.8, 2.135, 22.259], [8.047, 5.632, 22.246], [9.41, 5.638, 23.725], [6.606, 9.128, 23.774], [3.106, 2.152, 20.126], [1.354, 2.133, 23.782], [5.461, 0.379, 23.359], [4.213, 3.882, 21.775], [8.235, 4.592, 14.794], [5.917, 0.288, 17.933], [6.932, 3.88, 21.967], [4.498, 7.392, 19.641], [5.46, 7.38, 23.352], [0.299, 5.629, 19.906], [5.46, 3.881, 23.36], [8.048, 2.132, 22.252], [8.272, 5.591, 20.113], [3.085, 5.653, 20.125], [1.683, 3.883, 21.969], [5.611, 5.583, 19.926], [5.687, 9.13, 19.832], [9.46, 7.382, 21.763], [6.933, 0.381, 21.965], [5.917, 7.32, 18.076], [0.712, 7.746, 18.473], [7.077, 2.145, 18.08], [0.208, 3.883, 23.358], [7.135, 9.024, 18.265], [2.797, 5.634, 22.252], [1.352, 5.635, 23.776], [9.464, 0.386, 21.767], [8.612, 9.135, 19.966], [4.211, 7.38, 21.768], [6.605, 2.129, 23.778], [4.558, 0.401, 19.615], [8.29, 2.149, 20.01], [0.765, 0.128, 18.542], [9.65, 0.545, 19.663], [5.642, 2.158, 19.657], [8.389, 7.181, 18.096], [3.071, 3.916, 18.217], [3.253, 0.572, 18.094], [0.208, 7.382, 23.35], [8.494, 0.479, 18.032], [1.679, 7.383, 21.958], [4.163, 9.13, 23.725], [8.047, 9.131, 22.244], [6.995, 5.59, 18.471], [2.924, 9.306, 16.132], [6.931, 7.382, 21.957], [1.354, 9.129, 23.774], [9.638, 7.268, 19.632], [9.412, 9.133, 23.72], [4.161, 5.635, 23.73], [0.336, 2.203, 19.87], [8.165, 2.222, 12.764], [1.701, 2.356, 16.343], [10.248, 4.291, 15.793], [8.01, 6.883, 14.332], [3.351, 6.362, 14.18], [5.108, 10.159, 15.499], [3.703, 4.199, 15.921], [7.435, 1.934, 16.047], [5.774, 3.987, 17.852], [8.57, 10.204, 13.533], [1.465, 7.688, 14.817], [7.367, 9.173, 16.274], [10.06, 6.577, 15.175], [1.775, 0.807, 14.54], [6.633, 3.2, 14.386], [10.09, 1.766, 11.237], [0.524, 3.947, 18.107], [8.848, 0.113, 15.712], [4.688, 2.34, 15.127], [9.056, 6.767, 12.322]]}, "structure_after_r2SCAN": {"cell_angstrom": [10.5, 10.5, 29.0], "elements": "O O Si O O O O Si Si O O Si O O O Si O O Si Si Si O O Si O O O Si O O Si Si O O O O O Si Si O O O Si Si O O Si O O Si O O O O O O O O O Si O Si Si O O O O Si Si O O Si Hf O O O Hf Hf O O O Hf O Hf O Hf Hf O O Hf Hf O O O O Hf O O O O Hf Hf O Hf Hf O O O O O O O O O Hf Hf Hf Hf O O O O O Hf O O Hf O O O O Hf O O O Hf Hf O O O Hf O O O O O Pm Pm O Pm Pm O O O Pm O O Pm Eu O O Eu O O", "tags": "10001011101011000110110111110011001110110101000100010101111001010000100011221212111121222222212221121212211211221112122212211111111212221122122111111111111111111111", "positions_angstrom": [[7.905, 0.265, 10.752], [0.514, 7.755, 8.016], [7.578, 5.099, 6.055], [5.448, 2.96, 7.409], [0.292, 9.965, 10.604], [6.96, 9.418, 5.838], [6.343, 0.52, 12.876], [9.706, 2.828, 12.42], [2.587, 0.595, 9.36], [1.35, 4.02, 5.47], [1.165, 5.903, 11.877], [0.034, 3.964, 6.455], [1.268, 1.506, 9.258], [5.894, 8.288, 14.579], [3.249, 5.728, 5.701], [6.077, 6.374, 8.309], [7.47, 6.648, 5.481], [9.974, 6.036, 9.861], [10.416, 0.911, 9.958], [3.808, 7.034, 6.465], [5.397, 3.151, 10.844], [6.525, 2.292, 10.061], [5.039, 7.69, 5.636], [4.875, 0.566, 12.04], [1.35, 9.773, 13.066], [5.356, 10.479, 10.566], [4.558, 2.165, 11.798], [5.423, 5.957, 11.301], [6.71, 7.757, 7.742], [0.316, 5.029, 7.646], [6.628, 0.67, 9.782], [1.616, 9.588, 11.512], [4.504, 6.445, 7.839], [2.979, 3.756, 7.542], [0.03, 2.532, 13.776], [2.746, 0.184, 10.936], [9.584, 4.387, 12.041], [4.164, 3.02, 8.366], [10.036, 5.885, 11.499], [1.952, 6.054, 15.964], [4.05, 3.232, 5.218], [2.015, 6.147, 9.382], [5.555, 2.891, 5.803], [7.889, 0.612, 12.364], [9.461, 0.794, 8.649], [3.743, 1.508, 8.774], [9.966, 0.881, 7.119], [5.368, 5.58, 14.644], [0.534, 10.145, 6.807], [2.902, 4.169, 5.951], [2.411, 9.718, 8.546], [6.152, 6.28, 9.905], [6.595, 4.036, 5.291], [5.917, 4.412, 11.743], [0.008, 2.388, 6.843], [4.004, 10.498, 13.229], [5.918, 6.916, 12.484], [3.816, 5.996, 11.225], [2.206, 8.143, 11.112], [0.559, 6.25, 8.657], [9.084, 4.483, 5.889], [5.076, 7.053, 13.958], [1.488, 8.949, 7.46], [4.468, 3.837, 9.714], [8.576, 0.774, 6.309], [6.12, 1.372, 5.628], [6.996, 5.216, 7.59], [7.029, 0.372, 6.564], [2.333, 6.546, 10.929], [2.605, 8.134, 6.575], [6.599, 0.377, 8.188], [6.583, 7.89, 6.117], [2.149, 2.645, 17.98], [3.476, 9.687, 19.475], [7.008, 6.175, 23.235], [2.089, 0.927, 21.429], [4.877, 4.371, 19.111], [3.2, 9.674, 21.711], [8.811, 4.506, 17.524], [9.865, 4.425, 21.23], [0.916, 10.242, 15.8], [2.162, 6.274, 17.978], [3.524, 7.843, 17.599], [10.063, 4.448, 19.137], [4.565, 2.677, 23.199], [2.452, 9.775, 17.498], [0.613, 0.923, 22.816], [4.619, 0.927, 21.235], [9.814, 2.676, 23.19], [3.202, 2.676, 21.72], [8.45, 6.174, 21.707], [9.812, 6.179, 23.186], [7.009, 9.67, 23.235], [3.468, 2.722, 19.612], [1.756, 2.675, 23.243], [5.864, 0.921, 22.82], [4.616, 4.424, 21.236], [8.098, 5.469, 14.948], [6.288, 0.809, 17.45], [7.335, 4.422, 21.428], [4.863, 7.924, 19.085], [5.863, 7.922, 22.813], [0.677, 6.178, 19.405], [5.863, 4.423, 22.821], [8.451, 2.674, 21.712], [8.638, 6.142, 19.566], [3.473, 6.157, 19.593], [2.086, 4.425, 21.429], [5.976, 6.12, 19.324], [6.056, 9.655, 19.316], [9.863, 7.923, 21.224], [7.336, 0.923, 21.425], [6.298, 7.884, 17.562], [1.076, 8.234, 17.966], [7.433, 2.646, 17.683], [0.611, 4.424, 22.818], [7.532, 9.552, 17.805], [3.2, 6.176, 21.713], [1.755, 6.177, 23.237], [9.867, 0.928, 21.228], [8.988, 9.66, 19.476], [4.614, 7.922, 21.229], [7.008, 2.671, 23.239], [4.904, 0.893, 19.094], [8.65, 2.711, 19.502], [1.187, 0.678, 18.278], [10.014, 1.094, 19.199], [5.983, 2.633, 19.212], [8.762, 7.736, 17.58], [3.491, 4.426, 17.636], [3.583, 1.098, 17.604], [0.611, 7.924, 22.81], [8.876, 0.975, 17.581], [2.082, 7.925, 21.418], [4.566, 9.672, 23.185], [8.45, 9.673, 21.705], [7.372, 6.122, 17.873], [3.392, 9.805, 15.722], [7.334, 7.924, 21.418], [1.757, 9.671, 23.235], [10.002, 7.798, 19.113], [9.815, 9.675, 23.18], [4.564, 6.177, 23.19], [0.671, 2.76, 19.423], [8.151, 2.253, 12.671], [1.94, 2.738, 15.946], [10.226, 4.974, 15.574], [8.252, 7.679, 14.127], [3.492, 7.132, 13.804], [5.525, 10.538, 15.194], [3.56, 4.43, 15.377], [7.86, 2.483, 15.688], [6.261, 4.404, 17.447], [8.8, 10.222, 13.302], [1.705, 8.101, 14.738], [7.775, 9.743, 15.814], [10.243, 7.112, 14.918], [2.297, 1.005, 14.462], [6.757, 3.796, 14.263], [10.114, 1.979, 11.112], [0.938, 4.463, 17.668], [9.393, 0.736, 15.314], [4.834, 2.581, 14.82], [9.148, 6.978, 12.193]]}, "notes_on_the_results": {"known_limit": "Where our DFT code holds a lanthanide's 4f shell in the core, it uses pslibrary's PAW files with an added f projector. That projector was set by agreement with VASP, so a repeat in VASP isn't wholly independent. "}, "run_times": ["melt and quench of 2 cells with the learned potential PET-MAD, 64 runs (164 atoms): 1,916 to 7,999 s each on 4 vCPUs (AMD EPYC, Intel Xeon).", "r²SCAN relaxation in VASP, 128 runs (164 atoms): 861 to 7,116 s each on 16 vCPUs (AMD EPYC, Intel Xeon).", "HSE06 single point in VASP, 4 runs (164 atoms): 1,146 to 2,007 s each on 16 vCPUs (AMD EPYC)."]}